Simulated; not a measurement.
{"formula": "Ba2FeSbSe5", "space_group": "Pnma", "property": "a calculation that gave no result", "of": {"calculation": "the dielectric response"}, "method": {"name": "the dielectric response, for the crystal as relaxed in r²SCAN+rVV10", "program": "dft"}, "notes": ["Perturbation theory here doesn't take r²SCAN+rVV10 with spin. So this calculation moves atoms for the vibrations and the Born charges, and takes the electronic permittivity from HSE06, or failing that from PBEsol. It also repeats the whole in PBEsol, for comparison.", "The remaining notes are on the crystal's structure and ground state.", "Without a U, the gap in r²SCAN+rVV10 of a compound with moments on an open d shell can be several times too narrow.", "r²SCAN+rVV10 can choose the wrong magnetic order, or give one to a crystal that really has none."], "structure": {"cell": {"a": 12.644, "b": 9.13, "c": 9.201}, "sites": [["Ba", "8d", 0.1754, 0.0078, 0.121], ["Fe", "4c", 0.4023, 0.25, 0.3317], ["Sb", "4c", 0.4726, 0.25, 0.9853], ["Se", "4c", 0.0066, 0.25, 0.9598], ["Se", "4c", 0.2208, 0.25, 0.3895], ["Se", "4c", 0.2828, 0.25, 0.8808], ["Se", "8d", 0.0582, 0.5404, 0.6828]], "relaxed_in": "r²SCAN+rVV10", "starting_structure": "a calculated one from the Materials Cloud three-dimensional crystals database, as copied in the data set Massive Atomic Diversity"}, "ground_state": {"method": "r²SCAN+rVV10", "program": "dft", "energy_above_hull_meV_per_atom": 0, "magnetic_order": "antiferromagnetic"}, "notes_on_the_results": {"notes": ["It was stopped before it finished."]}, "run_times": {"this_calculation": ["r²SCAN+rVV10 finite-difference Γ-point phonons with their ground state, unfinished (72 atoms, 12 k-points, spin-polarised): 14 h on 16 vCPUs (Intel Xeon)."]}}